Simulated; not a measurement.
{"formula": "Y4Nb2In3C3", "space_group": "C2/c", "property": "orbital make-up of the electronic states", "method": {"name": "r²SCAN, with Löwdin's projections of the states", "program": "our DFT code", "known_error": "In our tests on 61 crystals, our DFT code and VASP agreed within 0.05 eV on a centre and 1 point on a share nine times in ten, but another choice of orbitals often changes a share by 10 to 60% of itself, and typically moves a centre by 0.1 eV, or by 0.3 for an early metal's d and 0.7 for a metal's p."}, "notes": ["Our DFT code projects the states on free atoms' orbitals, made orthogonal by Löwdin's method, and our own script averages over energy, so counts and shares are approximate.", "A shell's centre is the mean energy of the middle 80% of its filled states, over all its element's atoms, and its marks are the means around their 10% and 90% points. Its count includes its share of the bonds, so a formally empty shell has one too.", "Energies are from the Fermi level, and states are counted down to −17 eV. A shell may have gaps between its marks, so its centre is a mean and needn't be a level. Weight in a distant band can pull a mark far out, and the centre too.", "Densities of states are of both spins, and are converged to about 5%, except beside narrow peaks and in dips. Those at the Fermi level are averaged over about 0.1 eV, so beside a steep edge they take in its tail.", "The rest of the states lies in shells that aren't named, such as most elements' outer s, or in no orbital, as between the atoms. Most metals' empty p shells aren't projected on, so their neighbours' counts and shares take in part of that weight.", "The d shell of Y is wide enough to take in part of the neighbours' states, so its weight in the filled states and at the Fermi level can be too high.", "These states are calculated without spin–orbit coupling, which would split In 5p."], "values": {"filled_shells": {"Y 4d": {"electrons_per_atom": 2.0, "centre_eV": null, "lower_mark_eV": null, "upper_mark_eV": -0.4}, "Nb 4d": {"electrons_per_atom": 3.9, "centre_eV": -2.55, "lower_mark_eV": null, "upper_mark_eV": -0.6}, "In 5s": {"electrons_per_atom": 1.2, "centre_eV": -5.33, "lower_mark_eV": -7.7, "upper_mark_eV": -2.2}, "In 5p": {"electrons_per_atom": 2.2, "centre_eV": -2.13, "lower_mark_eV": null, "upper_mark_eV": -0.6}, "C 2p": {"electrons_per_atom": 3.2, "centre_eV": -2.92, "lower_mark_eV": -4.0, "upper_mark_eV": -1.7}}, "states_at_the_fermi_level_per_eV_per_atom": 0.39, "mean_states_per_eV_per_atom_in_ranges_from_the_fermi_level": {"−1.5 to 0 eV": 0.54, "−0.3 to 0 eV": 0.35, "0 to 0.3 eV": 0.44, "0 to 1.5 eV": 0.39}, "shares_at_the_fermi_level_percent": {"Y 4d": 40, "Nb 4d": 29, "In 5p": 16, "C 2p": 8, "In 5s": 3, "the rest": 4}, "states_at_the_fermi_level_per_eV_per_atom_of_its_element": {"Y 4d": 0.47, "Nb 4d": 0.68, "In 5s": 0.042, "In 5p": 0.25, "C 2p": 0.12}}, "structure": {"cell": {"a": 10.422, "b": 6.048, "c": 15.54, "beta": 103.71}, "sites": [["Y", "8f", 0.1161, 0.0727, 0.0929], ["Y", "8f", 0.212, 0.09, 0.4071], ["Nb", "8f", 0.0642, 0.4115, 0.9302], ["In", "4e", 0, 0.8633, 0.25], ["In", "8f", 0.14, 0.443, 0.2463], ["C", "4c", 0.25, 0.25, 0], ["C", "8f", 0.0732, 0.2801, 0.4999]], "relaxed_in": "r²SCAN", "starting_structure": "a calculated one from the Open Quantum Materials Database"}, "ground_state": {"method": "r²SCAN", "program": "our DFT code", "energy_above_hull_meV_per_atom": 66, "magnetic_order": "none"}, "notes_on_the_results": {"notes": ["Part of Y 4d lies far down, among the s bands, which pull its lower mark down to −7.6 eV, and can pull its centre too, which comes out at −2.30 eV, so neither is given as a value.", "Part of Nb 4d lies far down, among the s bands, which pull its lower mark down to −6.8 eV, so that isn't given as a value.", "Part of In 5p lies far down, among the s bands, which pull its lower mark down to −6.0 eV, so that isn't given as a value.", "Within 1.5 eV of the Fermi level the density of states, per eV and atom and averaged over about 0.1 eV, is highest (1.07) at −0.85 eV. It stays above half of that from −1.08 to −0.48 eV. Within 1.5 eV of the Fermi level it is lowest (0.25) at −1.30 eV."]}, "run_times": {"this_property": ["Our DFT code, r²SCAN single point with density of states (24 atoms, 7×7×7 k-mesh, 13×13×13 k-mesh for the density of states): 3.1 min on 16 vCPUs (AMD EPYC)."]}}